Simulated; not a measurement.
{"fragment": "Al(CH3CH(CH2)CH3)2(Me-amd)", "formula": "AlC12H27N2", "abbreviations": {"CH3CH(CH2)CH3": "isobutyl, C4H9", "Me-amd": "N,N'-dimethylacetamidinate, C4H9N2"}, "face": "IrAl(110)", "about": "Part of a network of reactions for the thermal atomic layer deposition of IrAl on itself. The slab was cut from the crystal at rev-vdW-DF2's lattice (a = 3.006 Å), and is 6.5 Å thick, with its lowest 50% of atoms held and Al and Ir outermost. In rev-vdW-DF2 it had the lowest surface energy, by only 1 to 3%, of 8 endings of 5 low-index faces that aren't polar, each in its smallest cell, at chemical potentials midway between those of the film's equilibria with its two neighbouring solids. In rev-vdW-DF2's tests of this slab with Cl, CO and an adatom, a finer k-mesh than the energies' moved an energy of adsorption by up to 0.04 eV (2.2%), a wider cell (where the site was the same) by 0.02 eV (1.0%), and more held layers by 0.08 eV (4.1%), where the percentages are of those energies' mean size.", "method": "Plane-wave PAW DFT. rev-vdW-DF2 made the structures and vibrations, from starts that learned potentials proposed, and r²SCAN+rVV10, optB88-vdW and RPBE are single points on those structures. optB88-vdW is close kin to rev-vdW-DF2, so their agreement shows little, and RPBE has no dispersion, so it binds large fragments too weakly. A star marks what is adsorbed. Each fragment is alone in its cell on a clean face, where a film that grows is crowded and rough. Energies are electronic, with no zero-point energy unless they say so. The slab is Al56Ir56, with its lowest 56 atoms held, in a cell of 1.79 nm² by 27.5 Å, with a dipole correction. Its k-mesh is 2×2 shifted for structures and 2×2 shifted for energies, which are extrapolated from a Gaussian smearing of 0.2 eV. Each energy had a search for lower electronic states. rev-vdW-DF2's also tested for a magnet, and the other methods have spin only where it found one. Free molecules and solids were relaxed in rev-vdW-DF2 too, in cells and meshes of their own, and each method has one cutoff for them and the slab. Atoms count as bonded within 1.22 times the sum of their covalent radii plus 0.1 Å, and hollows of different stacking aren't told apart. Wavenumbers are with the slab held still, so by the reduced mass the stretch of a bond to one of its atoms is too low, by up to about half where that atom is much the lighter.", "search": "The learned potential PET-MAD relaxed 112 starts, which were made by docking it at random sites. It then tried 96 changes to the lowest. Another learned potential relaxed 144 more starts. DFT relaxed 4 of the proposed structures.", "known_errors": ["Against 9 binding energies of H, O and small molecules on Ru, Rh and Ir, derived from measurements, the mean absolute error was 0.33 eV (29% of the mean size) in rev-vdW-DF2, 0.49 (43%) in r²SCAN+rVV10, 0.33 (29%) in optB88-vdW and 0.29 (25%) in RPBE. In rev-vdW-DF2, all of them were too strong. RPBE's error is mostly that of NH₃ and two alkanes, which it binds too weakly or not at all. In rev-vdW-DF2, 7 differences between them of over 0.2 eV (0.61 on average) were 25% off, and 100% had the right sign. So rev-vdW-DF2 missed our pass mark (0.2 eV and 25%, with differences under 50% off and 85% right in sign). Trends between faces are barely tested. No measured case had a halogen, a precursor or a large ligand, or was on Mo or a compound.", "In all 26 whole reactions that were checked against tabulated enthalpies (of metal halides, carbonyls and RuO₄), all four methods put the way from the gaseous precursor to the film too far uphill, by a mean 1.6 to 1.9 eV a molecule (47% to 57% of the mean size). Their spread doesn't show this error, and how it's shared among the steps is unknown.", "A random 75 early fragments were searched again, about three times as hard and from another seed. In rev-vdW-DF2 that found a state over 0.1 eV lower (3% of a mean formation energy) in 6 of them, by at most 0.8 eV. The larger ones among them had had about 50 to 65 starts on PET-MAD, where later ones have 112."], "first_starts_that_became_something_else_on_PET-MAD": {"Al(CH3CH(CH2)CH3)(Me-amd)* + CH3CH(CH2)CH3*": 8, "Al(CH3CH(CH3)CH2C(CH3)(NCH3)NCH3)(CH3CH(CH2)CH3)*": 1, "Al(CH3CH(CH2)CH3)2* + Me-amd*": 1}, "adsorption_energy_eV": {"reaction": "Al(CH3CH(CH2)CH3)2(Me-amd)(g) → Al(CH3CH(CH2)CH3)2(Me-amd)*", "rev-vdW-DF2": -2.33, "r²SCAN+rVV10": -2.68, "optB88-vdW": -2.39, "RPBE": 0.08, "range": "2.76 eV, 148% of their mean size (0.35 eV without RPBE)", "signs": "differ, but only by RPBE's"}, "formation_energy_eV": {"reaction": "Al(solid) + 12 CH4(g) + 2 NH3(g) → Al(CH3CH(CH2)CH3)2(Me-amd)* + 13.5 H2(g)", "rev-vdW-DF2": 6.12, "r²SCAN+rVV10": 6.97, "optB88-vdW": 5.71, "RPBE": 10.91, "range": "5.20 eV, 70% of their mean size (1.26 eV without RPBE)", "signs": "agree"}, "desorption": {"about": "Whole, by detailed balance with an ideal gas, assuming that every collision sticks with no barrier, on 15 sites a nm². It may react sooner. The adsorbate's atoms vibrate harmonically on a rigid slab, with imaginary modes and those under 50 cm⁻¹ raised to that, which understates the entropy of what is loosely bound.", "°C": [200, 300, 400], "rev-vdW-DF2_zero_point_change_on_adsorbing_eV": 0.01, "free_energy_of_adsorption_at_10_Pa_eV": {"rev-vdW-DF2": [-0.63, -0.27, 0.08], "r²SCAN+rVV10": [-0.98, -0.62, -0.27], "optB88-vdW": [-0.69, -0.33, 0.02]}, "log10_rate_constant_per_s": {"rev-vdW-DF2": [-2.9, 1.3, 4.3], "r²SCAN+rVV10": [-6.7, -1.8, 1.6], "optB88-vdW": [-3.6, 0.8, 3.8], "range": [3.8, 3.1, 2.7]}, "unbound_at_this_structure_or_too_weakly_bound_for_a_rate_in": ["RPBE"]}, "in_rev-vdW-DF2": {"bonded": "Al to 1 Al and 1 Ir; N to 1 Al; N to 1 Ir", "bonds_to_the_slab_Å": {"Al1–Ir(s)": [2.52], "Al1–Al(s)": [3.01], "N32–Al(s)": [2.03], "N38–Ir(s)": [2.15]}, "own_bonds_Å": {"Al1–C2": 2.02, "C2–C5": 1.53, "C5–H6": 1.16, "C5–C7": 1.53, "C5–C11": 1.52, "Al1–C15": 2.01, "C15–C18": 1.54, "C18–C20": 1.53, "C18–C24": 1.53, "Al1–N32": 2.22, "C28–N32": 1.49, "N32–C33": 1.39, "C33–C34": 1.51, "C33–N38": 1.31, "N38–C39": 1.47}, "bader_charge_e": 0.01, "bader_charges_e": {"Al1": 2.18, "C2": -0.63, "C5": 0.06, "C7": 0.02, "C11": 0.02, "C15": -0.64, "C18": 0.09, "C20": 0.02, "C24": 0.02, "C28": 0.28, "N32": -1.42, "C33": 0.98, "C34": 0.01, "N38": -1.08, "C39": 0.29}, "work_function_eV": {"clean": 5.18, "with_it": 4.32}, "d_band_centre_of_the_bonded_atoms_when_clean_eV": -1.7, "largest_move_of_a_slab_atom_Å": 0.22, "wavenumbers_cm-1": "36 47 55 59 74 82 86 96 110 122 129 142 153 167 178 191 200 217 228 235 250 252 258 282 287 293 299 333 346 363 381 385 395 410 433 460 525 564 569 615 619 627 647 791 801 808 878 896 924 930 940 940 943 971 996 998 1015 1036 1048 1081 1090 1098 1101 1107 1134 1138 1145 1152 1154 1189 1210 1242 1284 1294 1312 1341 1341 1349 1358 1361 1376 1381 1382 1401 1412 1420 1422 1427 1433 1436 1438 1440 1443 1443 1450 1453 1455 1468 1530 2220 2850 2864 2892 2899 2901 2908 2911 2914 2917 2920 2926 2952 2954 2957 2972 2974 2979 2980 2986 2988 2994 2996 3020 3028 3032 3085", "poses_and_their_eV_above_it_on_the_structures_mesh": [["Al to 1 Al and 1 Ir; N to 1 Al; N to 1 Ir", 0.0], ["Al to 1 Al and 1 Ir; N to 1 Ir; N to 1 Al", 0.02], ["Al to 1 Al and 1 Ir; N to 1 Ir; N to 1 Al", 0.1]], "structure_Å": "Al1 0.00 0.00 2.29; C2 1.76 0.43 3.19; H3 1.61 0.30 4.28; H4 2.54 -0.31 2.91; C5 2.33 1.83 2.96; H6 2.37 1.98 1.81; C7 3.77 1.99 3.43; H8 4.42 1.20 3.01; H9 3.82 1.90 4.53; H10 4.18 2.97 3.15; C11 1.43 2.94 3.49; H12 0.42 2.89 3.08; H13 1.85 3.93 3.25; H14 1.35 2.86 4.59; C15 -1.64 0.62 3.29; H16 -2.49 -0.07 3.12; H17 -1.92 1.54 2.72; C18 -1.57 1.01 4.77; H19 -0.71 1.69 4.92; C20 -1.34 -0.20 5.68; H21 -0.41 -0.73 5.43; H22 -1.27 0.10 6.74; H23 -2.18 -0.91 5.60; C24 -2.83 1.76 5.20; H25 -3.72 1.13 5.08; H26 -2.78 2.08 6.26; H27 -2.98 2.66 4.59; C28 -1.31 -2.65 2.89; H29 -2.14 -2.24 2.30; H30 -1.39 -3.75 2.88; H31 -1.42 -2.26 3.91; N32 -0.04 -2.22 2.25; C33 1.13 -2.71 2.81; C34 1.17 -2.99 4.29; H35 1.66 -2.17 4.83; H36 0.17 -3.11 4.70; H37 1.74 -3.92 4.49; N38 2.20 -2.88 2.06; C39 3.48 -3.08 2.75; H40 3.45 -2.79 3.81; H41 3.80 -4.13 2.67; H42 4.24 -2.45 2.25; Al(s) -0.16 -2.18 0.22; Ir(s) -0.14 0.42 -0.19; Ir(s) 2.31 -3.05 -0.07"}, "run_times": ["a search for a fragment's poses with the learned potential PET-MAD (154 atoms): 2,173 s on 16 vCPUs (Intel Xeon).", "relaxations with a learned potential, and not DFT (154 atoms): 77 s on one shared H100.", "rev-vdW-DF2 relaxation of a slab, 5 runs (112 to 154 atoms): 81 to 2,329 s each on 16 vCPUs (AMD EPYC, Intel Xeon).", "rev-vdW-DF2 single point on a slab, with a search for lower electronic states, 3 runs (112 to 154 atoms): 55 to 534 s each on 16 vCPUs (AMD EPYC).", "r²SCAN+rVV10 single point on a slab, with a search for lower electronic states, 2 runs (112 to 154 atoms): 202 to 205 s each on 16 vCPUs (AMD EPYC).", "optB88-vdW single point on a slab, with a search for lower electronic states, 2 runs (112 to 154 atoms): 88 to 201 s each on 16 vCPUs (AMD EPYC, Intel Xeon).", "RPBE single point on a slab, with a search for lower electronic states, 2 runs (112 to 154 atoms): 48 to 64 s each on 16 vCPUs (AMD EPYC).", "rev-vdW-DF2 force constants of an adsorbate by finite differences in the DFT code, 7 runs (154 atoms): 1,096 to 3,890 s each on 16 vCPUs (AMD EPYC, Intel Xeon)."]}